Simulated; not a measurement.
{"formula": "Cs2Pu3O8(TeO3)2", "space_group": "P-1", "property": "electric field gradients and quadrupole couplings", "method": {"name": "r²SCAN+U (U = 1 eV on Pu)", "program": "dft", "known_error": "In our tests on 74 crystals, none a known magnet or with a U, 83 quadrupole couplings lay typically 10% from the measured ones, but small ones can be far off, and in four salts with nearly degenerate d orbitals Fe's Mössbauer splittings were mostly 1.6 to 3 times too large."}, "notes": ["The gradients are for atoms at rest. Vzz is the tensor's principal value of largest size. A coupling is the size of eQVzz/h, for the isotope's tabulated quadrupole moment Q (Stone, IAEA, INDC(NDS)-0833, 2021). A site's number counts its element's sites in the structure's order.", "Spin–orbit coupling is left out, which can move the gradients at and beside Pu and Te. In our tests it moved some heavy elements' by next to nothing, and Bi's in Bi₂Se₃ by over half.", "The gradients are those of the magnetic state, whose order, uneven filling of the orbitals or slight distortion can give a site a gradient or an asymmetry that the structure's symmetry forbids. Where it makes a site's atoms differ, the largest is given. An NQR line leaves out the hyperfine field of that order, which would split it.", "The remaining notes are on the crystal's structure and ground state.", "With spin–orbit coupling a gap in r²SCAN+U is usually too narrow, so it needn't be nearer the real one than the gap without.", "r²SCAN+U can choose the wrong magnetic order, or give one to a crystal that really has none."], "caution": "Some of these results are doubtful; see the notes after them.", "values": {"sites": {"Cs": {"Vzz_1e21_V_per_m2": -7.01, "asymmetry": 0.75, "isotope": "133Cs", "quadrupole_coupling_size_MHz": 0.581, "highest_NQR_line_MHz": 0.117}, "Pu1": {"Vzz_1e21_V_per_m2": null}, "Pu2": {"Vzz_1e21_V_per_m2": null}, "Te": {"Vzz_1e21_V_per_m2": -45.5, "asymmetry": 0.18}, "O1": {"Vzz_1e21_V_per_m2": 10.3, "asymmetry": 0.21, "Vzz_axis": "towards a neighbouring Te", "isotope": "17O", "quadrupole_coupling_size_MHz": 6.36, "highest_NQR_line_MHz": 1.89}, "O2": {"Vzz_1e21_V_per_m2": 4.42, "asymmetry": 0.46, "Vzz_axis": "towards a neighbouring Pu", "isotope": "17O", "quadrupole_coupling_size_MHz": 2.73, "highest_NQR_line_MHz": 0.789}, "O3": {"Vzz_1e21_V_per_m2": 10.4, "asymmetry": 0.31, "Vzz_axis": "towards a neighbouring Te", "isotope": "17O", "quadrupole_coupling_size_MHz": 6.46, "highest_NQR_line_MHz": 1.9}, "O4": {"Vzz_1e21_V_per_m2": -4.61, "asymmetry": 0.31, "Vzz_axis": "at 83° to its shortest bond (to Pu)", "isotope": "17O", "quadrupole_coupling_size_MHz": 2.85, "highest_NQR_line_MHz": 0.841}, "O5": {"Vzz_1e21_V_per_m2": 10.8, "asymmetry": 0.27, "Vzz_axis": "towards a neighbouring Te", "isotope": "17O", "quadrupole_coupling_size_MHz": 6.7, "highest_NQR_line_MHz": 1.98}, "O6": {"Vzz_1e21_V_per_m2": 4.27, "asymmetry": 0.1, "Vzz_axis": "towards a neighbouring Pu", "isotope": "17O", "quadrupole_coupling_size_MHz": 2.64, "highest_NQR_line_MHz": 0.791}, "O7": {"Vzz_1e21_V_per_m2": 3.97, "asymmetry": 0.08, "Vzz_axis": "towards a neighbouring Pu", "isotope": "17O", "quadrupole_coupling_size_MHz": 2.46, "highest_NQR_line_MHz": 0.736}}}, "structure": {"cell": {"a": 6.955, "b": 7.568, "c": 8.557, "alpha": 109.22, "beta": 99.66, "gamma": 99.85}, "sites": [["Cs", "2i", 0.2932, 0.639, 0.1904], ["Pu", "1a", 0, 0, 0], ["Pu", "2i", 0.399, 0.8215, 0.776], ["Te", "2i", 0.1425, 0.3163, 0.462], ["O", "2i", 0.0298, 0.7554, 0.755], ["O", "2i", 0.0434, 0.1765, 0.9059], ["O", "2i", 0.2071, 0.5815, 0.5067], ["O", "2i", 0.3169, 0.9855, 0.0295], ["O", "2i", 0.3588, 0.2495, 0.3763], ["O", "2i", 0.3663, 0.0026, 0.6932], ["O", "2i", 0.4194, 0.6307, 0.8507]], "relaxed_in": "r²SCAN+U (U = 1 eV on Pu)", "starting_structure": "a guess, made by putting other elements into another crystal's structure, and relaxing or resizing it with learned potentials"}, "ground_state": {"method": "r²SCAN+U", "program": "dft", "energy_above_hull_meV_per_atom": 65, "magnetic_order": "ferromagnetic", "kind_of_order_is_decided_in_this_method": false}, "notes_on_the_results": {"notes": ["In 10²¹ V/m², Vzz comes out as +129 (asymmetry 0.90) at Pu1 and +135 (asymmetry 0.15) at Pu2. That isn't given as a value, since the f shell may be partly filled, and this calculation can't be relied on for which of its orbitals are filled.", "By Löwdin's projections, O1's p orbital along the axis of Vzz holds 1.46 electrons, and the two across it 1.75 each on average; O3's p orbital along the axis of Vzz holds 1.46 electrons, and the two across it 1.75 each on average; O5's p orbital along the axis of Vzz holds 1.46 electrons, and the two across it 1.76 each on average. These counts move charge from anions to cations, so they compare only between sites with like neighbours, and to about 0.03 electron. In our tests such counts followed large changes of a gradient, but not always those of about 10%.", "Where the asymmetry is near 1, Vzz's sign and axis say little.", "The remaining notes are on the crystal's structure and ground state.", "The ground state's moments on plutonium are the spins alone, without the orbital moments that spin–orbit coupling brings. The real moments on plutonium, and their order, may be quite different, or they may vanish.", "The magnetic order is undecided, since the lowest states are too close to rank with confidence.", "The electrons with a U may settle in several states, and this is the lowest that a search found in this cell."]}, "run_times": {"this_property": ["r²SCAN+U single point with electric field gradients (21 atoms, 120 k-points, spin-polarised): 95 s on 16 vCPUs (AMD EPYC).", "r²SCAN+U single point (21 atoms, 120 k-points, spin-polarised): 3.2 min on 16 vCPUs (Intel Xeon).", "Together these used 77 vCPU-minutes."]}}